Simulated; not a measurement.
{"formula": "CrB2", "space_group": "P6/mmm", "property": "plasma frequency and Fermi velocity", "method": {"name": "r²SCAN", "program": "The DFT code and BoltzTraP2 26.3.1", "known_error": "In our tests on 28 metals, its plasma frequencies missed the measured ones by 13% in the median and were mostly too high, most of all in the magnets Fe and FeSn, at 1.7 and 2.6 times the measured."}, "notes": ["BoltzTraP2 interpolated the bands from 640 irreducible k-points. The sums over the Fermi surface are at 300 K, without spin–orbit coupling. The plasma frequency is Drude's, unscreened. All electrons are taken to have one mean free path λ, which isn't calculated. Correlations that make electrons heavier are left out.", "These are the figures of the magnetic order that is given, and can change much with that order.", "The remaining notes are on the crystal's structure and ground state.", "A non-collinear magnetic order, of which none was calculated, may be lower.", "r²SCAN can give a metal moments that are too large, or that the real one lacks, and can choose the wrong order."], "caution": "The crystal's structure or ground state is in some doubt; see the notes after the results.", "structure": {"cell": {"a": 2.964, "c": 3.082}, "sites": [["Cr", "1a", 0, 0, 0], ["B", "2d", "1/3", "2/3", 0.5]], "relaxed_in": "r²SCAN", "starting_structure": "a measured one from the Crystallography Open Database"}, "values": {"plasma_frequency_eV": 4.17, "rms_fermi_velocity_1e5_m_per_s": 3.75, "resistivity_times_mean_free_path_1e-16_ohm_m2": 11.9, "lowest_plasma_frequency_eV": 3.71, "highest_plasma_frequency_eV": 4.95, "resistivity_times_mean_free_path_along_best_axis_1e-16_ohm_m2": 8.89, "resistivity_times_mean_free_path_along_worst_axis_1e-16_ohm_m2": 14.2}, "ground_state": {"method": "r²SCAN", "program": "dft", "energy_above_hull_meV_per_atom": 0, "magnetic_order": "antiferromagnetic"}, "notes_on_the_results": {"notes": ["The plasma frequency is 3.71 eV in the ab plane and 4.95 along c, with a root mean square of 4.17.", "The resistivity times λ is 14.2 × 10⁻¹⁶ Ω m² in the ab plane and 8.89 along c, with a harmonic mean of 11.9.", "The remaining notes are on the crystal's structure and ground state.", "In its magnetic order, a distortion strains the crystal by up to 0.5%, which is averaged out in the structure that is given."]}, "run_times": {"this_property": ["r²SCAN single point with band energies, 3 runs (6 atoms, 1,848 k-points, spin-polarised): from 13 s (bands at 640 k-points) to 17 s (bands at 260 k-points) on 16 vCPUs, summing to 43 s.", "BoltzTraP2, band interpolation and Boltzmann transport, 2 runs (6 atoms, 8 bands): 9 s (260 irreducible k-points) and 9 s (640 irreducible k-points) on 4 vCPUs (Intel Xeon).", "Together these used 13 vCPU-minutes."]}}